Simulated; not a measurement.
{"film": "TaN", "face": "ε-TaN(10-11)", "precursor": "Ta(CH3)3Cl2", "co_reactants": ["(CH3)3CNH2"], "about": "A calculated cycle of thermal atomic layer deposition (ALD), in growth on one face of the film itself, so it says nothing of nucleation on another material. Its values are calculated, and use a measurement only where they say so. The precursor and the process may never have been tried, and volatility wasn't calculated. * marks an adsorbed species, (g) a gas and (s) a solid. Formulas show which atoms are joined, and no multiple bonds.", "caveat": "In rev-vdW-DF2's tests of this slab with Cl, CO and an adatom, a finer k-mesh than the energies' moved an energy of adsorption by up to 0.02 eV (0.7%), a wider cell (where the site was the same) by 0.006 eV (0.3%), and more held layers by 0.03 eV (1.1%), where the percentages are of those energies' mean size. Vibrations are taken on a rigid slab, so by the reduced mass the stretch of a bond to one of its N, other than H's, can be a quarter or more too low. The film is taken to be this form of the crystal, though it may grow in another, or be amorphous.", "series": ["Thermal ALD on ε-TaN(10-11) with (CH3)3CNH2, in which the metal's precursor changes", "Thermal ALD on ε-TaN(10-11) from Ta(CH3)3Cl2, in which the co-reactant changes", "Thermal ALD from Ta(CH3)3Cl2 and (CH3)3CNH2, in which the film or its face changes"], "conditions": "Ta(CH3)3Cl2 at 10 Pa for 2 s, then (CH3)3CNH2 at 100 Pa for 10 s, each followed by 5 s in vacuum.", "method": {"slab": "The slab was cut from the crystal at rev-vdW-DF2's lattice (a = 5.210, c = 2.913 Å), and is 9.2 Å thick, with its lowest 58% of atoms held and N outermost. In rev-vdW-DF2 it had the lowest surface energy of 12 endings with the film's own formula, of 4 low-index faces that aren't polar, each in its smallest cell.", "dft": "Plane-wave PAW DFT in our DFT code. Each adsorbed fragment and each step was calculated alone on a slab about 11 to 14 Å wide. Learned potentials proposed poses and paths, and rev-vdW-DF2 gave the structures and the adsorbates' harmonic vibrations. r²SCAN+rVV10, optB88-vdW and RPBE are single points on those. optB88-vdW is close kin to rev-vdW-DF2, so their agreement shows little. RPBE has no dispersion, and can leave a molecule unbound on those structures, which acts as a false barrier to its landing, so its kinetics means little for bulky precursors.", "network": "The steps were listed by rule: the loss of each ligand, the scissions of small fragments, chosen transfers of H and of ligands, and the ways to volatile products. A step outside that list may be faster. A metal complex or silane that any of our cycles doses is taken only in the pose in which it lands, even where a step makes it on the face. Some have a form that is lower by 0.2 to about 2 eV, so such a step can be far too slow. A larger ligand breaks down only by the one or two routes that a rough search with the learned potential PET-MAD found easiest, and takes H in one order. That choice matters: for one Ru precursor, adding other cycles' carbon fragments cut the growth 7 to 600 times, and the precursor's own deposition thousands of times. On a nitride the metal can also take one NH3, or a fragment of it, which may have fewer H as ligands leave. It keeps that while its other ligands leave in one assumed order. The metal and its N then join a nitride as at a kink, bare or with one adsorbed O, or in the further run with one halogen, and nitrides can grow in every run. No N bridges two adsorbed metal atoms, and the slab's own N can be bonded to, but leaves only by way of the solid. An amine or a hydrazine gives the metal N only by breaking on the face. For crowding, species with only N, H and the metal count as a co-reactant's, whichever reactant brought their N.", "rates": "Harmonic transition-state theory, on the adsorbates' own modes less a saddle's lowest, with those under 50 cm⁻¹ raised to that, and ideal gases with their full entropy. There's no tunnelling, and equivalent paths count once. Diffusion and a molecule's landing in its adsorbed state are assumed to have no barrier. An atom joins or leaves a solid, with no barrier, as a bare adatom. On a flat face a lone one usually lies well above the solid, so the last ligand may leave more easily at a real step or island. A metal atom can also do so with one of the face's O, as at a kink, and in a further run with one halogen. Either can give etching, which may or may not be real. Where DFT's layers of a compound film's own elements, or of Al or Zn, gather into islands, atoms also pass straight between those and the solids, which can speed etching as well as growth, though a step's values are a lone adatom's. Other atoms first have to leave theirs.", "simulation": "Our own mean-field rate equations, with 15 sites a nm² and nothing fitted to measurements, ran from the clean face for up to 100 cycles. Residues can go on building up for thousands, so even a growth that isn't marked as still changing may later fall, or stop. By-products never return, one with a metal, Si or B but no C or H leaves no faster than its vapour pressure in that functional allows (where it isn't also a reactant, and the calculated solids and 100 Pa of O2 can make it up; RPBE's is often many powers of ten above the others', and can give false etching), and the face keeps its structure. In a cycle, residues stay on top and block the face, and a solid that their chemical potentials favour is only noted. The precursor was also run by itself, on the steps that all its cycles on this face share, and once more with its metal's carbides, nitrides, oxides and phosphides free to grow and one atomic layer of the film within reach. Any carbon of its own can also become graphite, with no barrier, in a third such run, and in no other. In those three its own O, and its N except on a nitride, are crowded as its other fragments are. No other solid has a surface of its own, so the model can miss the growth of an oxide that ends a real window. The cycles ended sooner only where they repeated exactly, or were very slow to integrate. Any others are marked as still changing if their deposit varied by over 5% plus 0.005 atoms a nm² in the last 30, unless they swing. A swing's mean can depend on the time steps. The metal and each calculated compound of the film's two elements can grow, with no barrier to nucleation or to mixing, though a bare metal atom reaches a compound only through its pure solid, and one atomic layer of the earlier film can react in each cycle, or in the whole of a reactant's run by itself. Many windows rest on that depth. Bare foreign adatoms that are under 1e-20 a site name no solid, unless the face also holds islands of them, or bare carbon chains.", "crowding": "A fragment's binding weakens as in DFT's layers of it, or of one with the same two or more atoms other than H, and steeply beyond the densest, which a small cell can make too sharp for a large ligand. Any other, and NH3, is raised by the layer's spreading pressure times its van der Waals footprint, and if it's volatile by at most its binding. Any attraction in DFT's layers is left out, unless single atoms gather into islands. A gas with a calculated vapour pressure counts as volatile above 1e-4 Pa, a sharp switch that can itself start or stop the growth. Only this cycle's own layers lend their curves, so another cycle on this face may crowd the same fragment differently. A molecule that may lie on top of the layer takes almost no room, so one that evaporates slowly can pile up past a layer. A metal complex's saddle is raised as its reactants are, and any other by the mean of its two sides. There are no hydrogen bonds between unlike species, so NH3 and H2O are hindered too much. In 5678 of our rev-vdW-DF2 calculations of a fragment or a saddle in a layer of another, made after this rule was chosen, the mean rise was 0.52 eV, and 0.80 eV by this rule, whose mean error was 0.50 eV (77% of the rises' mean size). 40% of those layers were of O, CO, Cl or F, and 75% on pure metals. A full layer can jam, since a step's products need their whole size in it, which can give a false lack of growth. Growth can be very sensitive to those sizes: making one residue 7% smaller cut one cycle's a hundredfold, and giving fragments that differ only in H their own sizes, in place of one, moved some onsets by over 200 K, in several functionals alike. The model also assumes that H crowds only H, that bare metal atoms crowd only each other, that a co-reactant's own O, N, halogen, Si, B, Al or Zn species crowd only each other (but for O beside a halide or oxide precursor), and that all the rest crowd each other. In DFT's layers those groups do crowd each other. The assumption stands in for a real layer's defects and for reactions on top of it, so the groups' amounts can add up to more than a real face holds. One further run has a single group. Where a layer was calculated in two cells, and its lone fragment binds more strongly in the wider one than in the narrower, that gain is left out, as is any smaller repulsion."}, "checks_against_measurements": ["This model missed our pass mark against published processes (70% of each outcome right, and temperatures within 50 K, better than guessing their median and 75% in order). So did an earlier version, whose cases guided its changes. It ran at its own doses, on flat faces, and is fitted to no case, but wasn't built blind to any. Growth counted, self-limited or not, at any temperature that the paper tried, unless one foreign solid stayed favoured. The figures are rev-vdW-DF2's. Its new cases are too few for a pass. Of 6 processes that grew the metal, it grew it in 3, but all of those are just old cases with one more dose. In 6 that grew an oxide or a nitride, it grew no metal, but nothing else either. For 7 precursors, its temperatures of decomposition were a mean 219 K from the published ones (42% of the absolute temperature; +162 K with its sign), or 120 K (23%; +40 K) if their carbon can become graphite, against 85 K for guessing their median. Many of the published ones are only upper bounds, and one is disputed. On the old cases, which are no test of the changes, it grew the metal in 19 of the 24 that did (RPBE in 4, and rev-vdW-DF2 in 2 if every adsorbate crowds every other), and wrongly in 3 of the 11 that didn't. It was off by 78 K (16%; +58 K) in 18 lowest reported temperatures of growth, against 47 K for guessing, and by 267 K (50%; +255 K) in 8 of decomposition, or 126 K (24%; +37 K) with graphite, against 86 K. Temperatures outside 50 to 650 °C count as those ends, and without graphite 9 of the 15 precursors didn't decompose below 650 °C. Most of the processes that grew the metal burn the ligands of Ru, Rh or Ir, and none confirms the model's growth from a chloride, or of a silicide or an aluminide.", "The model also missed our pass mark on published processes for Co, Cu, Ni, Pt, W and four nitrides, with no silicide or aluminide among them. They were listed beforehand, but the model was then changed after runs on closely related cycles, and a few weren't calculated. In rev-vdW-DF2 it grew the metal in 13 of 15 that did (7 if every adsorbate crowds every other, and 4 in RPBE), though two of those were only a Cu precursor's own decomposition. The count stayed at 13 until more of nitrogen's steps were added, which made it 14, but that came after these results had been seen, so the gain is no test. It grew the metal in just 2 of 12 more that had been set aside as poorer tests. It grew a conducting nitride in 2 of 10 that did, and only from 450 °C. Of 28 that gave an oxide, another nitride or nothing, it wrongly grew the conductor in 11 (4 with that crowding), and nothing in 14. With O₂ or O₃ as the only co-reactant, all 12 processes of Co, Cu, Ni and W really gave oxides, but it gave the metal in 7. It was off by a mean 122 K (23% of the absolute temperature; +89 K with its sign) in 11 lowest reported temperatures of growth, most of all on the nitrides, against 79 K for guessing their median. In 11 temperatures of decomposition, many only bounds and none on Cu or Ni, it was off by 264 K (51%; +264 K), or 135 K (26%; +84 K) with graphite, against 66 K. Those figures count as 650 °C the 2 that didn't grow below that, and the 7 that didn't decompose (1 with graphite).", "Against the tabulated enthalpies of 26 whole reactions of 12 precursors (halides, carbonyls and RuO₄), for each molecule of precursor, the mean absolute error was 1.57 eV (47% of the mean size) in rev-vdW-DF2, 1.59 (47%) in r²SCAN+rVV10, 1.94 (57%) in optB88-vdW and 1.76 (52%) in RPBE. Every one was too far uphill in every method, so the methods' spread doesn't show this error. VASP repeated three of them in all but RPBE, and was a further 0.05 to 0.36 eV uphill (2% to 13% of the error). In rev-vdW-DF2, 93 differences between them of over 0.3 eV (5.1 on average) were 15% off, and 95% had the right sign. So rev-vdW-DF2 missed our pass mark (0.5 eV and 15%). For 3 that burn two precursors' ligands, the mean absolute error was 5.53 eV (8.9% of the mean size) in rev-vdW-DF2, 4.46 (7.1%) in r²SCAN+rVV10, 5.67 (9.1%) in optB88-vdW and 4.88 (7.8%) in RPBE. So rev-vdW-DF2 missed our pass mark (the same).", "Against 15 barriers of small molecules on Ru, Rh, Ir and NiAl, derived from measurements (three are those of functionals that match molecular beams, one of them RPBE), the mean absolute error was 0.41 eV (46% of the mean size) in rev-vdW-DF2, 0.50 (55%) in r²SCAN+rVV10, 0.35 (39%) in optB88-vdW and 0.16 (18%) in RPBE. On average rev-vdW-DF2 put the 7 from the gas 0.56 eV (77%) too low, the 5 splittings on the surface 0.29 eV (31%) too low and the 3 recombinations 0.28 eV (22%) too high. In rev-vdW-DF2, 29 differences between them of over 0.2 eV (0.87 on average) were 58% off, and 86% had the right sign. So rev-vdW-DF2 missed our pass mark (0.2 eV and 25%, with differences under 50% off and 85% right in sign). RPBE met it. Trends between faces are barely tested. No measured case had a halogen, a precursor or a large ligand, or was on Mo or a silicide.", "Against 9 binding energies of H, O and small molecules on Ru, Rh and Ir, derived from measurements, the mean absolute error was 0.33 eV (29% of the mean size) in rev-vdW-DF2, 0.49 (43%) in r²SCAN+rVV10, 0.33 (29%) in optB88-vdW and 0.29 (25%) in RPBE. In rev-vdW-DF2, all of them were too strong. RPBE's error is mostly that of NH₃ and two alkanes, which it binds too weakly or not at all. In rev-vdW-DF2, 7 differences between them of over 0.2 eV (0.61 on average) were 25% off, and 100% had the right sign. So rev-vdW-DF2 missed our pass mark (0.2 eV and 25%, with differences under 50% off and 85% right in sign). Trends between faces are barely tested. No measured case had a halogen, a precursor or a large ligand, or was on Mo or a compound."], "this_network": {"fragments": 117, "steps": {"with a saddle": 201, "with no saddle on their lowest proposed path": 5, "with an estimated top": 16, "dropped, since a fragment of theirs falls apart by itself": 3}, "layers": 13}, "how_steps_are_given": "Each functional's list is the reaction energy and the barrier (electronic, in eV), and log10 of the rate constant per second at 200, 300 and 400 °C. All are for the bare face, and count from reactants that lie apart, so crowding changes them. A rate is the constant times each reactant's coverage, and a landing's is for one site at its dose's pressure. The bonds and the prefactor are rev-vdW-DF2's, and the prefactor goes with the electronic barrier at 300 °C. The lists of fastest steps rank only scissions, chosen transfers and desorption, and not additions or most other reverse steps, which may be faster.", "cycle": {"simulation": "rev-vdW-DF2's at 400 °C", "outcome": "no growth of TaN, with solid C favoured", "route": "A closed route for one unit of film, which doesn't run at any useful rate. It's pieced together from the commonest steps in any of that simulation's cycles, with a preference for taking up a co-reactant and for ordinary by-products.", "net": {"reaction": "Ta(CH3)3Cl2(g) + (CH3)3CNH2(g) → TaN(s) + 5/4 CH2CCH2(g) + 13/4 CH4(g) + 2 HCl(g)", "electronic energy, and free energy at 200, 300 and 400 °C with each gas at 1 bar, in eV": {"rev-vdW-DF2": [0.61, -2.46, -3.01, -3.55], "r²SCAN+rVV10": [0.94, -2.13, -2.68, -3.22], "optB88-vdW": [0.7, -2.37, -2.92, -3.46], "RPBE": [0.5, -2.57, -3.12, -3.66]}, "agreement": "The functionals agree on the sign at 300 °C, where they differ by up to 0.44 eV, or 15% of its mean size."}, "doses": [{"dose": "Ta(CH3)3Cl2", "sum": "TaN(s) + Ta(CH3)3Cl2(g) + 3/4 CH2CC* + 9/2 H* → Ta2N(s) + 13/4 CH4(g) + 2 HCl(g) + C2*", "steps": [{"step": "Ta(CH3)3Cl2(g) → Ta(CH3)3Cl2*", "rev-vdW-DF2": [-3.46, 0.0, 3.7, 3.6, 3.6], "r²SCAN+rVV10": [-3.8, 0.0, 3.7, 3.6, 3.6], "optB88-vdW": [-3.51, 0.0, 3.7, 3.6, 3.6], "RPBE": [-1.54, 0.0, 3.7, 3.6, 3.6]}, {"step": "Ta(CH3)3Cl2* → Ta(CH3)2Cl2* + CH3*", "note": "In DFT further bonds parted beyond its top.", "rev-vdW-DF2": [-1.11, 0.09, 12.2, 12.4, 12.5], "r²SCAN+rVV10": [-1.2, 0.03, 12.8, 12.8, 12.9], "optB88-vdW": [-1.08, 0.02, 12.9, 12.9, 12.9], "RPBE": [-1.01, 0.0, 13.0, 13.1, 13.1], "bonds_at_the_saddle": "Ta–C 2.99 Å", "log10_prefactor": 13.1}, {"step": "Ta(CH3)2Cl2* → Ta(CH3)Cl2* + CH3*", "rev-vdW-DF2": [-0.59, 0.33, 10.8, 11.4, 11.8], "r²SCAN+rVV10": [-0.65, 0.33, 10.8, 11.4, 11.8], "optB88-vdW": [-0.69, 0.25, 11.7, 12.1, 12.4], "RPBE": [-0.92, 0.17, 12.5, 12.8, 13.0], "bonds_at_the_saddle": "Ta–C 3.09 Å", "log10_prefactor": 14.3}, {"step": "Ta(CH3)Cl2* → Ta(CH3)Cl* + Cl*", "rev-vdW-DF2": [-0.55, 0.18, 9.9, 10.3, 10.6], "r²SCAN+rVV10": [-0.51, 0.26, 9.1, 9.6, 10.0], "optB88-vdW": [-0.51, 0.22, 9.5, 9.9, 10.3], "RPBE": [-0.56, 0.29, 8.8, 9.4, 9.8], "bonds_at_the_saddle": "Ta–Cl 3.21 Å", "log10_prefactor": 11.9}, {"step": "Ta(CH3)Cl* → TaCl* + CH3*", "rev-vdW-DF2": [0.09, 0.63, 6.8, 7.9, 8.7], "r²SCAN+rVV10": [0.06, 0.59, 7.3, 8.3, 9.0], "optB88-vdW": [0.02, 0.6, 7.1, 8.2, 8.9], "RPBE": [-0.03, 0.69, 6.2, 7.4, 8.3], "bonds_at_the_saddle": "Ta–C 3.04 Å", "log10_prefactor": 13.5}, {"step": "CH2CC* → C2* + CH2*", "times": "3/4", "rev-vdW-DF2": [0.0, 1.44, -1.4, 1.2, 3.0], "r²SCAN+rVV10": [-0.1, 1.41, -1.1, 1.5, 3.3], "optB88-vdW": [0.0, 1.4, -0.9, 1.6, 3.3], "RPBE": [0.12, 1.47, -1.7, 0.9, 2.8], "bonds_at_the_saddle": "C–C 2.32 Å", "log10_prefactor": 13.8}, {"step": "TaCl* → Ta* + Cl*", "rev-vdW-DF2": [0.49, 0.74, 4.4, 5.8, 6.8], "r²SCAN+rVV10": [0.55, 0.79, 3.9, 5.3, 6.4], "optB88-vdW": [0.49, 0.73, 4.6, 5.9, 6.9], "RPBE": [0.77, 0.92, 2.5, 4.2, 5.4], "bonds_at_the_saddle": "Ta–Cl 3.13 Å", "log10_prefactor": 12.3}, {"step": "CH2* → CH* + H*", "times": "1/4", "rev-vdW-DF2": [-0.75, 0.37, 9.6, 10.2, 10.6], "r²SCAN+rVV10": [-0.84, 0.37, 9.6, 10.2, 10.6], "optB88-vdW": [-0.77, 0.36, 9.7, 10.3, 10.7], "RPBE": [-0.71, 0.38, 9.5, 10.1, 10.6], "bonds_at_the_saddle": "C–H 1.66 Å", "log10_prefactor": 13.5}, {"step": "CH2* + CH* → CH2CH*", "times": "1/4", "rev-vdW-DF2": [0.55, 1.72, -5.7, -2.4, -0.1], "r²SCAN+rVV10": [0.57, 1.85, -7.1, -3.6, -1.1], "optB88-vdW": [0.64, 1.67, -5.2, -2.0, 0.2], "RPBE": [0.74, 1.65, -4.9, -1.8, 0.4], "bonds_at_the_saddle": "C–C 2.55 Å", "log10_prefactor": 12.7}, {"step": "CH2CH* → C2H2* + H*", "times": "1/4", "rev-vdW-DF2": [-0.9, 0.38, 9.9, 10.6, 11.0], "r²SCAN+rVV10": [-0.91, 0.44, 9.3, 10.0, 10.6], "optB88-vdW": [-0.94, 0.33, 10.5, 11.0, 11.4], "RPBE": [-0.94, 0.32, 10.6, 11.1, 11.5], "bonds_at_the_saddle": "C–H 1.74 Å", "log10_prefactor": 13.9}, {"step": "C2H2* → CHC* + H*", "times": "1/4", "rev-vdW-DF2": [0.04, 1.29, 1.2, 3.3, 4.9], "r²SCAN+rVV10": [0.06, 1.4, 0.0, 2.4, 4.0], "optB88-vdW": [0.06, 1.29, 1.2, 3.3, 4.9], "RPBE": [0.17, 1.41, -0.1, 2.3, 4.0], "bonds_at_the_saddle": "C–H 1.88 Å", "log10_prefactor": 14.7}, {"step": "CHC* → C2* + H*", "times": "1/4", "rev-vdW-DF2": [-0.42, 0.94, 4.3, 5.9, 7.0], "r²SCAN+rVV10": [-0.46, 0.95, 4.2, 5.8, 6.9], "optB88-vdW": [-0.46, 0.91, 4.6, 6.1, 7.2], "RPBE": [-0.35, 0.98, 3.8, 5.5, 6.7], "bonds_at_the_saddle": "C–H 1.67 Å", "log10_prefactor": 14.1}, {"step": "CH2* + H* → CH3*", "times": "1/4", "rev-vdW-DF2": [0.65, 1.2, 0.2, 2.4, 4.0], "r²SCAN+rVV10": [0.64, 1.21, 0.0, 2.3, 3.9], "optB88-vdW": [0.59, 1.21, 0.1, 2.4, 4.0], "RPBE": [0.4, 1.12, 1.0, 3.1, 4.6], "bonds_at_the_saddle": "C–H 1.47 Å", "log10_prefactor": 13.0}, {"step": "CH3* + H* → CH4*", "times": "13/4", "rev-vdW-DF2": [0.82, 1.14, 0.9, 3.0, 4.5], "r²SCAN+rVV10": [0.89, 1.2, 0.2, 2.5, 4.0], "optB88-vdW": [0.85, 1.21, 0.1, 2.4, 4.0], "RPBE": [0.73, 1.13, 1.0, 3.1, 4.6], "bonds_at_the_saddle": "C–H 1.44 Å", "log10_prefactor": 13.0}, {"step": "CH4* → CH4(g)", "times": "13/4", "rev-vdW-DF2": [0.44, 0.44, 10.2, 10.8, 11.2], "r²SCAN+rVV10": [0.54, 0.54, 9.0, 9.9, 10.4], "optB88-vdW": [0.46, 0.46, 9.9, 10.6, 11.1], "RPBE": [0.02, 0.02, 13.0, 13.1, 13.1], "log10_prefactor": 14.6}, {"step": "Cl* + H* → HCl(g)", "times": "2", "note": "No minimum was found for HCl*, whose pieces stand for it.", "rev-vdW-DF2": [3.45, 3.45, -20.7, -14.4, -10.0], "r²SCAN+rVV10": [3.73, 3.73, -23.7, -16.8, -12.0], "optB88-vdW": [3.53, 3.53, -21.5, -15.0, -10.5], "RPBE": [2.86, 2.86, -14.4, -9.2, -5.5], "log10_prefactor": 16.0}, {"step": "Ta* → Ta(s)", "reaction_energy_eV": {"rev-vdW-DF2": -1.59, "r²SCAN+rVV10": -1.78, "optB88-vdW": -1.56, "RPBE": -1.72}}, {"step": "2 TaN(s) → Ta2N(s) + N*", "times": "1/2", "reaction_energy_eV": {"rev-vdW-DF2": 0.68, "r²SCAN+rVV10": 0.75, "optB88-vdW": 0.69, "RPBE": 0.36}}, {"step": "2 Ta(s) + N* → Ta2N(s)", "times": "1/2", "reaction_energy_eV": {"rev-vdW-DF2": -1.49, "r²SCAN+rVV10": -1.56, "optB88-vdW": -1.39, "RPBE": -1.14}}]}, {"dose": "(CH3)3CNH2", "sum": "Ta2N(s) + (CH3)3CNH2(g) + C2* → 2 TaN(s) + 5/4 CH2CCH2(g) + 3/4 CH2CC* + 9/2 H*", "steps": [{"step": "(CH3)3CNH2(g) → (CH3)3CNH2*", "rev-vdW-DF2": [-1.96, 0.0, 5.0, 4.9, 4.9], "r²SCAN+rVV10": [-2.16, 0.0, 5.0, 4.9, 4.9], "optB88-vdW": [-2.07, 0.0, 5.0, 4.9, 4.9], "RPBE": [-1.05, 0.0, 5.0, 4.9, 4.9]}, {"step": "(CH3)3CNH2* → (CH3)3CNH* + H*", "rev-vdW-DF2": [-1.09, 0.82, 6.1, 7.3, 8.2], "r²SCAN+rVV10": [-1.16, 0.86, 5.7, 7.0, 7.9], "optB88-vdW": [-1.12, 0.85, 5.7, 7.0, 7.9], "RPBE": [-0.76, 0.87, 5.5, 6.8, 7.8], "bonds_at_the_saddle": "N–H 1.35 Å", "log10_prefactor": 14.5}, {"step": "(CH3)3CNH* → (CH3)3CN* + H*", "rev-vdW-DF2": [-0.91, 0.75, 6.6, 7.7, 8.5], "r²SCAN+rVV10": [-0.96, 0.77, 6.4, 7.5, 8.4], "optB88-vdW": [-0.93, 0.8, 6.1, 7.3, 8.2], "RPBE": [-0.69, 0.89, 5.1, 6.5, 7.5], "bonds_at_the_saddle": "N–H 1.42 Å", "log10_prefactor": 14.3}, {"step": "(CH3)3CN* → CH3C(CH3)N* + CH3*", "rev-vdW-DF2": [-0.13, 1.09, 1.8, 3.7, 5.1], "r²SCAN+rVV10": [-0.18, 1.15, 1.2, 3.2, 4.7], "optB88-vdW": [-0.17, 1.1, 1.6, 3.6, 5.0], "RPBE": [-0.31, 1.16, 1.0, 3.1, 4.6], "bonds_at_the_saddle": "C–C 2.19 Å", "log10_prefactor": 13.3}, {"step": "CH3C(CH3)N* → CH3C(CH2)N* + H*", "rev-vdW-DF2": [-1.12, 0.66, 6.8, 7.9, 8.6], "r²SCAN+rVV10": [-1.35, 0.65, 7.0, 8.0, 8.7], "optB88-vdW": [-1.04, 0.74, 6.1, 7.3, 8.1], "RPBE": [-0.67, 0.84, 4.9, 6.3, 7.3], "bonds_at_the_saddle": "C–H 1.54 Å", "log10_prefactor": 13.7}, {"step": "CH3C(CH2)N* → CH3CCH2* + N*", "rev-vdW-DF2": [-0.13, 1.61, -3.2, -0.3, 1.8], "r²SCAN+rVV10": [-0.15, 1.79, -5.1, -1.9, 0.4], "optB88-vdW": [-0.17, 1.48, -1.8, 0.9, 2.7], "RPBE": [-0.13, 1.34, -0.3, 2.1, 3.8], "bonds_at_the_saddle": "C–N 2.12 Å", "log10_prefactor": 13.9}, {"step": "CH3CCH2* → CH2CCH2* + H*", "rev-vdW-DF2": [-0.84, 0.38, 10.1, 10.7, 11.0], "r²SCAN+rVV10": [-0.88, 0.39, 10.0, 10.5, 10.9], "optB88-vdW": [-0.86, 0.37, 10.2, 10.7, 11.1], "RPBE": [-0.78, 0.37, 10.2, 10.8, 11.1], "bonds_at_the_saddle": "C–H 1.61 Å", "log10_prefactor": 14.0}, {"step": "Ta2N(s) + N* → 2 TaN(s)", "reaction_energy_eV": {"rev-vdW-DF2": -0.68, "r²SCAN+rVV10": -0.75, "optB88-vdW": -0.69, "RPBE": -0.36}}, {"step": "CH3* → CH2* + H*", "rev-vdW-DF2": [-0.65, 0.55, 7.3, 8.1, 8.7], "r²SCAN+rVV10": [-0.64, 0.57, 7.0, 7.9, 8.5], "optB88-vdW": [-0.59, 0.62, 6.5, 7.5, 8.2], "RPBE": [-0.4, 0.72, 5.5, 6.6, 7.4], "bonds_at_the_saddle": "C–H 1.47 Å", "log10_prefactor": 12.9}, {"step": "C2* + CH2* → CH2CC*", "rev-vdW-DF2": [0.0, 1.45, -2.7, 0.1, 2.0], "r²SCAN+rVV10": [0.1, 1.51, -3.3, -0.5, 1.5], "optB88-vdW": [0.0, 1.4, -2.2, 0.5, 2.3], "RPBE": [-0.12, 1.35, -1.7, 0.9, 2.7], "bonds_at_the_saddle": "C–C 2.32 Å", "log10_prefactor": 12.8}, {"step": "CH2CC* + H* → CH2CCH*", "times": "1/4", "rev-vdW-DF2": [-0.02, 1.04, 2.2, 4.1, 5.5], "r²SCAN+rVV10": [-0.1, 1.07, 2.0, 3.9, 5.3], "optB88-vdW": [0.01, 1.06, 2.0, 4.0, 5.3], "RPBE": [0.0, 1.04, 2.3, 4.2, 5.5], "bonds_at_the_saddle": "C–H 1.76 Å", "log10_prefactor": 13.3}, {"step": "CH2CCH* + H* → CH2CCH2*", "times": "1/4", "rev-vdW-DF2": [0.77, 1.23, 0.2, 2.5, 4.1], "r²SCAN+rVV10": [0.81, 1.28, -0.3, 2.0, 3.7], "optB88-vdW": [0.8, 1.23, 0.2, 2.5, 4.1], "RPBE": [0.74, 1.2, 0.5, 2.8, 4.3], "bonds_at_the_saddle": "C–H 1.64 Å", "log10_prefactor": 13.3}, {"step": "CH2CCH2* → CH2CCH2(g)", "times": "5/4", "rev-vdW-DF2": [3.44, 3.44, -18.1, -11.8, -7.4], "r²SCAN+rVV10": [3.84, 3.84, -22.4, -15.3, -10.4], "optB88-vdW": [3.39, 3.39, -17.6, -11.4, -7.0], "RPBE": [2.33, 2.33, -6.2, -2.0, 1.0], "log10_prefactor": 18.5}]}]}, "competing_reactions": {"fastest_steps_of_each_reactant_and_ligand": {"Ta(CH3)3Cl2*": [{"step": "Ta(CH3)3Cl2* → Ta(CH3)3Cl* + Cl*, with no saddle by assumption", "note": "Many starts of Ta(CH3)3Cl2* fell apart as they relaxed on the learned potential PET-MAD, so the simulation lets it split and rejoin with no saddle, beside any path that has one. DFT didn't test that.", "reaction_energy_eV": {"rev-vdW-DF2": -1.34, "r²SCAN+rVV10": -1.46, "optB88-vdW": -1.36, "RPBE": -1.46}}, {"step": "Ta(CH3)3Cl2* → Ta(CH3)2Cl2* + CH3*", "values": "as above"}, {"step": "Ta(CH3)3Cl2* → Ta(CH3)3Cl* + Cl*", "rev-vdW-DF2": [-1.34, 0.24, 10.4, 10.8, 11.1], "r²SCAN+rVV10": [-1.46, 0.23, 10.5, 10.9, 11.2], "optB88-vdW": [-1.36, 0.21, 10.7, 11.1, 11.4], "RPBE": [-1.46, 0.2, 10.8, 11.2, 11.4], "bonds_at_the_saddle": "Ta–Cl 2.92 Å", "log10_prefactor": 13.0}, {"step": "Ta(CH3)3Cl2* → Ta(CH3)3Cl2(g)", "rev-vdW-DF2": [3.46, 3.46, -15.9, -9.6, -5.3], "r²SCAN+rVV10": [3.8, 3.8, -19.5, -12.6, -7.7], "optB88-vdW": [3.51, 3.51, -16.5, -10.1, -5.6], "RPBE": [1.54, 1.54, 4.5, 7.2, 9.1], "log10_prefactor": 20.8}], "(CH3)3CNH2*": [{"step": "(CH3)3CNH2* → (CH3)3CNH* + H*", "values": "as above"}, {"step": "(CH3)3CNH2* → CH3C(CH3)CH3* + NH2*", "note": "In DFT further bonds parted beyond its top.", "rev-vdW-DF2": [-0.98, 1.18, 2.8, 4.8, 6.1], "r²SCAN+rVV10": [-1.14, 1.28, 1.7, 3.8, 5.3], "optB88-vdW": [-1.01, 1.13, 3.4, 5.2, 6.5], "RPBE": [-0.53, 1.23, 2.4, 4.4, 5.8], "bonds_at_the_saddle": "C–N 2.50 Å", "log10_prefactor": 15.1}, {"step": "(CH3)3CNH2* → (CH3)3CNH2(g)", "rev-vdW-DF2": [1.96, 1.96, -2.6, 0.8, 3.2], "r²SCAN+rVV10": [2.16, 2.16, -4.7, -0.9, 1.7], "optB88-vdW": [2.07, 2.07, -3.8, -0.1, 2.4], "RPBE": [1.05, 1.05, 7.1, 8.8, 10.0], "log10_prefactor": 18.0}], "CH3*": [{"step": "CH3* → CH2* + H*", "values": "as above"}, {"step": "CH3* → CH3(g)", "rev-vdW-DF2": [2.75, 2.75, -12.4, -7.5, -4.1], "r²SCAN+rVV10": [2.74, 2.74, -12.2, -7.4, -4.0], "optB88-vdW": [2.77, 2.77, -12.6, -7.7, -4.2], "RPBE": [2.31, 2.31, -7.7, -3.7, -0.8], "log10_prefactor": 16.7}]}, "the_precursor_alone": {"about": "One dose and purge of the precursor on the clean face at 400 °C, in rev-vdW-DF2's simulation.", "gases_given_off_less_taken_up_per_nm2": {"H2(g)": 32, "C2H2(g)": 11, "Ta(CH3)3Cl2(g)": -9.7, "TaCl5(g)": 3.8, "CH4(g)": 0.25, "C2H4(g)": 0.19, "HCl(g)": 0.12}, "left_on_each_nm2": {"C2*": 3.6, "H*": 0.15}, "doubt": "For its gases to leave at 400 °C, the model's crowding has to weaken their binding: C2H2's by at least 1.2 eV and TaCl5's by at least 1.6 eV. On a real face they may stay, or react in another way.", "one_of_its_routes": "3/5 TaN(s) + Ta(CH3)3Cl2(g) → 3/5 Ta2N(s) + 2/5 TaCl5(g) + 3/2 C2H2(g) + 3 H2(g)", "steps": [{"step": "Ta(CH3)3Cl2(g) → Ta(CH3)3Cl2*", "values": "as above"}, {"step": "Ta(CH3)3Cl2* → Ta(CH3)2Cl2* + CH3*", "values": "as above"}, {"step": "Ta(CH3)2Cl2* → Ta(CH3)Cl2* + CH3*", "values": "as above"}, {"step": "Ta(CH3)Cl2* → Ta(CH3)Cl* + Cl*", "values": "as above"}, {"step": "Ta(CH3)Cl* → TaCl* + CH3*", "values": "as above"}, {"step": "TaCl* → Ta* + Cl*", "times": "3/5", "values": "as above"}, {"step": "TaCl* + Cl* → TaCl2*", "times": "2/5", "rev-vdW-DF2": [0.27, 0.49, 7.2, 8.1, 8.7], "r²SCAN+rVV10": [0.28, 0.47, 7.4, 8.3, 8.9], "optB88-vdW": [0.3, 0.51, 7.0, 7.9, 8.6], "RPBE": [0.3, 0.58, 6.2, 7.3, 8.1], "bonds_at_the_saddle": "Ta–Cl 3.07 Å", "log10_prefactor": 12.4}, {"step": "TaCl2* + Cl* → TaCl3*", "times": "2/5", "rev-vdW-DF2": [0.51, 0.76, 4.4, 5.8, 6.8], "r²SCAN+rVV10": [0.54, 0.82, 3.8, 5.3, 6.4], "optB88-vdW": [0.47, 0.75, 4.5, 5.9, 6.9], "RPBE": [0.56, 0.86, 3.4, 5.0, 6.1], "bonds_at_the_saddle": "Ta–Cl 3.25 Å", "log10_prefactor": 12.5}, {"step": "TaCl3* + Cl* → TaCl4*", "times": "2/5", "rev-vdW-DF2": [0.67, 0.86, 3.0, 4.6, 5.7], "r²SCAN+rVV10": [0.73, 0.95, 2.1, 3.8, 5.0], "optB88-vdW": [0.72, 0.91, 2.5, 4.2, 5.4], "RPBE": [0.79, 0.95, 2.0, 3.8, 5.0], "bonds_at_the_saddle": "Ta–Cl 3.22 Å", "log10_prefactor": 12.2}, {"step": "TaCl4* + Cl* → TaCl5*, with no saddle by assumption", "times": "2/5", "note": "Many starts of TaCl5* fell apart as they relaxed on the learned potential PET-MAD, so the simulation lets it split and rejoin with no saddle, beside any path that has one. DFT didn't test that.", "reaction_energy_eV": {"rev-vdW-DF2": 1.78, "r²SCAN+rVV10": 1.93, "optB88-vdW": 1.76, "RPBE": 1.73}}, {"step": "TaCl5* → TaCl5(g)", "times": "2/5", "rev-vdW-DF2": [4.15, 4.15, -25.9, -18.3, -13.1], "r²SCAN+rVV10": [4.55, 4.55, -30.1, -21.8, -16.1], "optB88-vdW": [4.25, 4.25, -26.9, -19.2, -13.8], "RPBE": [2.21, 2.21, -5.2, -1.3, 1.4], "log10_prefactor": 18.2}, {"step": "CH3* → CH2* + H*", "times": "3", "values": "as above"}, {"step": "CH2* → CH* + H*", "times": "3/2", "values": "as above"}, {"step": "CH2* + CH* → CH2CH*", "times": "3/2", "values": "as above"}, {"step": "CH2CH* → C2H2* + H*", "times": "3/2", "values": "as above"}, {"step": "C2H2* → C2H2(g)", "times": "3/2", "rev-vdW-DF2": [3.64, 3.64, -21.1, -14.5, -9.8], "r²SCAN+rVV10": [3.97, 3.97, -24.6, -17.4, -12.3], "optB88-vdW": [3.6, 3.6, -20.7, -14.1, -9.5], "RPBE": [2.92, 2.92, -13.5, -8.1, -4.4], "log10_prefactor": 17.5}, {"step": "2 H* → H2(g)", "times": "3", "note": "No minimum was found for H2*, whose pieces stand for it.", "rev-vdW-DF2": [1.92, 1.92, -4.5, -1.0, 1.4], "r²SCAN+rVV10": [2.09, 2.09, -6.3, -2.5, 0.2], "optB88-vdW": [1.9, 1.9, -4.3, -0.9, 1.6], "RPBE": [1.61, 1.61, -1.2, 1.7, 3.8], "log10_prefactor": 15.9}, {"step": "Ta* → Ta(s)", "times": "3/5", "values": "as above"}, {"step": "2 TaN(s) → Ta2N(s) + N*", "times": "3/10", "values": "as above"}, {"step": "4/5 Ta(s) + N* → 1/5 Ta4N5(s)", "times": "3/4", "reaction_energy_eV": {"rev-vdW-DF2": -0.67, "r²SCAN+rVV10": -0.7, "optB88-vdW": -0.65, "RPBE": -0.39}}, {"step": "1/3 Ta4N5(s) → 2/3 Ta2N(s) + N*", "times": "9/20", "reaction_energy_eV": {"rev-vdW-DF2": 0.13, "r²SCAN+rVV10": 0.13, "optB88-vdW": 0.16, "RPBE": -0.11}}]}, "by_thermodynamics": {"about": "Each reactant's most favourable overall reaction by itself or with the film, whatever its rate, among the calculated solids and this network's gases, by rev-vdW-DF2's free energy at 300 °C.", "Ta(CH3)3Cl2": {"reaction": "Ta(CH3)3Cl2(g) → 3/5 TaC(s) + 3/20 C(s) + 2/5 TaCl5(g) + 9/4 CH4(g)", "electronic energy, and free energy at 200, 300 and 400 °C with each gas at 1 bar, in eV": {"rev-vdW-DF2": [-2.52, -3.25, -3.4, -3.54], "r²SCAN+rVV10": [-2.43, -3.16, -3.31, -3.45], "optB88-vdW": [-2.39, -3.12, -3.26, -3.4], "RPBE": [-2.28, -3.01, -3.16, -3.29]}, "agreement": "The functionals agree on the sign at 300 °C, where they differ by up to 0.24 eV, or 7% of its mean size."}, "(CH3)3CNH2": {"reaction": "5 TaN(s) + (CH3)3CNH2(g) → Ta5N6(s) + 5/4 C(s) + 11/4 CH4(g)", "electronic energy, and free energy at 200, 300 and 400 °C with each gas at 1 bar, in eV": {"rev-vdW-DF2": [-1.38, -2.75, -2.98, -3.21], "r²SCAN+rVV10": [-1.36, -2.74, -2.97, -3.19], "optB88-vdW": [-1.55, -2.92, -3.15, -3.38], "RPBE": [-1.31, -2.68, -2.91, -3.14]}, "agreement": "The functionals agree on the sign at 300 °C, where they differ by up to 0.24 eV, or 8% of its mean size."}}, "decomposition_in_the_gas": {"method": "Single points in Gaussian bases in our DFT code, on PBE0-D3(BJ) structures, for the single steps that a search with the learned potential OrbMol-v2 found likeliest. Saddles have transition-state theory's rates, and bonds that break without one a ceiling, from rejoining at every collision. The rates are for 10 Pa of the vapour in 100 Pa of N2, and are forward ones alone, so less is lost where the products rejoin. Surfaces, chains and routes of several steps aren't counted, and can be far faster. Against 5 measured rates of silanes' and aluminium alkyls' eliminations at high pressure, the rates were off by a mean factor of 18.1 in ωB97M-V, 19.8 in PBE0-D3(BJ) and 86.0 in r²SCAN-D4. As free-energy barriers, in ωB97M-V, 8 differences between them of over 0.2 eV (0.68 on average) were 29% off, and 100% had the right sign. So ωB97M-V missed our pass mark (tenfold, with differences under 50% off and 85% right in sign). No transition metal's rate was checked, nor the slowing at low pressure. These rates aren't in the simulation.", "Ta(CH3)3Cl2": {"fastest_at_400_°C": "Ta(CH3)3Cl2 → Ta(CH2)(CH3)Cl2 + CH4", "doubts": ["The total lacks Ta(CH3)3Cl2 → Ta(CH3)Cl2 + C2H6, which has no rate but may be faster."], "log10 of the calculated channels' forward rate per second at 200, 300 and 400 °C": {"ωB97M-V": [-5.2, -1.8, 0.7], "PBE0-D3(BJ)": [-3.7, -0.6, 1.6], "r²SCAN-D4": [-3.6, -0.5, 1.7], "ωB97M(2)": [-4.0, -0.9, 1.4], "CCSD(T)": [-3.5, -0.4, 1.7]}}, "(CH3)3CNH2": {"fastest_at_400_°C": "(CH3)3CNH2 → CH3C(CH3)NH2 + CH3", "log10 of a ceiling on the calculated channels' forward rate per second at 200, 300 and 400 °C": {"ωB97M-V": [-17.9, -11.6, -7.0], "PBE0-D3(BJ)": [-16.1, -9.9, -5.6], "r²SCAN-D4": [-13.8, -7.9, -3.9], "ωB97M(2)": [-18.6, -12.3, -7.6], "CCSD(T)": [-18.3, -11.8, -7.1]}}}}, "simulated_growth": {"about": "Simulated every 25 °C. Growth is the metal's atoms a nm² in the last cycle, and counts from 0.15. It's unlimited, as in chemical vapour deposition, if it's over 30 or if a dose of the precursor by itself still deposits over a quarter as much after 200 to 1,900 s of it, on the shared steps, which lack any traps or routes that this cycle's add. That deposit may then still be changing, by tenfold or more. What one reactant deposits otherwise is named at about that share, and etching is a net loss of the metal. Such rates assume an endless supply of gas. Self-limited growth needn't be saturated, since the cycle may clear the residues that stop a reactant by itself. A window is where growth is self-limited, the metal's share of the deposit is within 9 at.% of the film's, the precursor doesn't go on depositing with its residues, and no foreign solid is named. One is named only if it's favoured at the end of every dose (in unlimited growth, of the precursor's), among the elements and the incomplete set of compounds, nearly all binary, that were calculated. The face also has to hold over one atom a nm² of each of its foreign elements, even if only in whole ligands, so a solid may be favoured within a window too. Of several, the one that gains most for each of its atoms is named, though another may be more stable. All four functionals put every checked deposition from a halide, a carbonyl or RuO4 too far uphill, by about half of its enthalpy's mean size, so a lack of growth, or etching, may be false even where they agree.", "doubt": "On a nitride the model has only some of the states through which a real cycle may run, and the metal has to lose its halogens and organic ligands before it joins the film. That can decide the outcome, so a lack of growth may be false. Any metal from the precursor by itself grows at this compound face's rates, though it would soon cover the face, so such growth may be false. The precursor's carbon has no sink in the model's main runs, so any that stays shuts the face, and limits the growth by assumption. A lack of deposition by the precursor alone, or a window's upper end, is therefore no sign that it's stable. In the other limit, if its carbon can also become graphite with no barrier, which may be too easy, the precursor alone first goes on depositing at 300 °C in rev-vdW-DF2. Only bare C atoms and chains become graphite, so any other fragments can jam the face, and delay that by over 100 K.", "rev-vdW-DF2": {"outcomes": {"50 to 400 °C": "no growth of TaN, with solid C favoured", "425 to 475 °C": "no growth of TaN, with solid C favoured; the precursor by itself deposits more if its residues can form Ta2C", "500 °C": "no growth of TaN, with solid C favoured; the precursor by itself deposits more if its residues can form TaC", "525 to 650 °C": "no growth of TaN, with solid C favoured"}, "°C": [100, 150, 200, 250, 300, 350, 400], "Ta in a cycle": [0, 0, 0, 0, 0, 0, 0], "N in a cycle": [0, 0, 0, 0, 0, 0, 0], "Ta from the precursor alone, with no sink for its carbon": [0, 0, 0, 0, 0.039, 0.46, 0.88], "Ta from the precursor alone, if its residues can form solids, and its carbon graphite, with no barrier": [0, 0, 0, 0, 0.46, 1.5, 7.1], "C left in broken ligands by its first dose": [5.3, 6.2, 8.6, 9.3, 9.2, 7.9, 7.2], "at_400_°C_where_the_cycles_give_no_growth": {"left_on_each_nm2": {"CH2CC*": 5.0}, "most_limiting_step": "Ta(CH3)3Cl2* → Ta(CH2)(CH3)2Cl2* + H*, in the dose and purge of Ta(CH3)3Cl2. Its barrier on the bare face is 0.42 eV. Made ten times faster both ways, it raises the growth a few cycles later from 0.0004 to 0.0012, the most of 18 tried that pile up no residue. Over the last 20 of 200 more cycles the mean growth is 0.0013 with that haste, and 0.0004 without."}}, "r²SCAN+rVV10": {"outcomes": {"50 °C": "no growth of TaN", "75 to 450 °C": "no growth of TaN, with solid C favoured", "475 to 550 °C": "no growth of TaN, with solid C favoured; the precursor by itself deposits more if its residues can form Ta2C", "575 to 650 °C": "no growth of TaN, with solid C favoured"}, "°C": [100, 150, 200, 250, 300, 350, 400], "Ta in a cycle": [0.0054, 0, 0, 0, 0.0078, 0, 0], "N in a cycle": [0, 0, 0, 0, 0, 0, 0], "Ta from the precursor alone, with no sink for its carbon": [0.0097, 0, 0, 0, 0, 0.066, 0.45], "Ta from the precursor alone, if its residues can form solids, and its carbon graphite, with no barrier": [0.0097, 0, 0, 0, 0, 0.85, 1.5], "C left in broken ligands by its first dose": [5.2, 5.7, 6.8, 9.1, 9.3, 9.1, 7.8], "at_400_°C_where_the_cycles_give_no_growth": {"left_on_each_nm2": {"CH2CC*": 5.0}, "most_limiting_step": "CH2CCH2* → CH2CCH2(g), in the dose and purge of (CH3)3CNH2. Its barrier on the bare face is 3.84 eV. Made ten times faster both ways, it raises the growth a few cycles later from 0.00043 to 0.001, the most of 19 tried that pile up no residue. Over the last 20 of 200 more cycles the mean growth is 0.0014 with that haste, and 0.00043 without."}}, "optB88-vdW": {"outcomes": {"50 to 400 °C": "no growth of TaN, with solid C favoured", "425 °C": "no growth of TaN, with solid C favoured; the precursor by itself deposits more if its residues can form TaC", "450 to 500 °C": "no growth of TaN, with solid C favoured; the precursor by itself deposits more if its residues can form Ta2C", "525 to 650 °C": "no growth of TaN, with solid C favoured"}, "°C": [100, 150, 200, 250, 300, 350, 400], "Ta in a cycle": [0, 0, 0, 0.0078, 0, 0, 0], "N in a cycle": [0, 0, 0, 0, 0, 0, 0], "Ta from the precursor alone, with no sink for its carbon": [0, 0, 0, 0, 0.094, 0.28, 0.26], "Ta from the precursor alone, if its residues can form solids, and its carbon graphite, with no barrier": [0, 0, 0, 0, 1.1, 2.0, 18], "C left in broken ligands by its first dose": [5.4, 6.4, 8.1, 9.3, 8.9, 7.4, 7.2], "at_400_°C_where_the_cycles_give_no_growth": {"left_on_each_nm2": {"CH2CC*": 5.0}, "most_limiting_step": "Ta(CH3)3Cl2* → Ta(CH2)(CH3)2Cl2* + H*, in the dose and purge of Ta(CH3)3Cl2. Its barrier on the bare face is 0.42 eV. Made ten times faster both ways, it raises the growth a few cycles later from 0.00036 to 0.0015, the most of 23 tried that pile up no residue. Over the last 20 of 200 more cycles the mean growth is 0.0015 with that haste, and 0.00036 without."}}, "RPBE": {"outcomes": {"50 to 650 °C": "no growth of TaN, with solid C favoured"}, "°C": [100, 150, 200, 250, 300, 350, 400], "Ta in a cycle": [0, 0, 0, 0, 0, 0.013, 0.0085], "N in a cycle": [0, 0, 0, 0, 0, 0, 0], "Ta from the precursor alone, with no sink for its carbon": [0.01, 0, 0, 0, 0, 0.0052, 0.011], "Ta from the precursor alone, if its residues can form solids, and its carbon graphite, with no barrier": [0.01, 0, 0, 0, 0, 0.034, 0.11], "still_changing_in_the_last_cycle": "400 °C", "where_the_film_loses_almost_only_N,_which_can't_last": "575 to 600 °C", "C left in broken ligands by its first dose": [4.1, 3.0, 2.6, 2.4, 2.3, 2.3, 2.3], "at_400_°C_where_the_cycles_give_no_growth": {"left_on_each_nm2": {"CH2CC*": 3.0, "C2*": 1.2, "N*": 0.33, "CH*": 0.2}, "most_limiting_step": "The face is still slowly filling with C, of which the doses remove less than they bring."}}, "rev-vdW-DF2, if every adsorbate crowds every other": {"50 to 75 °C": "no growth of TaN", "100 to 425 °C": "no growth of TaN, with solid C favoured", "450 to 650 °C": "no growth of TaN, with solid C favoured; the precursor by itself deposits more if its residues can form TaC"}, "rev-vdW-DF2, if a metal atom can join or leave the film with one halogen, as at a kink": {"50 to 400 °C": "no growth of TaN, with solid C favoured", "425 to 475 °C": "no growth of TaN, with solid C favoured; the precursor by itself deposits more if its residues can form Ta2C", "500 °C": "no growth of TaN, with solid C favoured; the precursor by itself deposits more if its residues can form TaC", "525 to 650 °C": "no growth of TaN, with solid C favoured"}}, "one_simulated_cycle": {"about": "Cycle 100 of rev-vdW-DF2's simulation at 400 °C, on each nm². Only the largest amounts are given.", "doses": [{"dose": "Ta(CH3)3Cl2", "gases_given_off_less_taken_up": {}, "left_after_its_purge": {"CH2CC*": 5.0}, "change_in_solids": {}}, {"dose": "(CH3)3CNH2", "gases_given_off_less_taken_up": {}, "left_after_its_purge": {"CH2CC*": 5.0}, "change_in_solids": {}}]}, "simulated_window_up_to_400_°C": {"rev-vdW-DF2": "none", "r²SCAN+rVV10": "none", "optB88-vdW": "none", "RPBE": "none", "agreement": "No functional has one.", "rev-vdW-DF2, if every adsorbate crowds every other": "none", "rev-vdW-DF2, if a metal atom can join or leave the film with one halogen, as at a kink": "none"}}